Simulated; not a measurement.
{"formula": "La3RhSi3", "space_group": "C2/m", "property": "Bader charges", "method": {"name": "r²SCAN, with Bader's analysis of the density", "program": "our DFT code", "known_error": "In our tests on over 100 crystals, our DFT code's and VASP's mean charges of an element differed by 0.01 e in the median, and by about 0.3 e at most, in perchlorates, where our DFT code's match a calculation with all the electrons."}, "notes": ["Sites are numbered by element in the order of the structure's list, and are given only where an element's atoms differ by 0.05 e or more.", "A Bader charge is not an oxidation state: in a salt it's usually smaller, and in an alloy it also counts how the atoms share the space.", "Our own script averages the atoms' charges, and gives any maximum of the density on a bond between two like atoms of a non-metal or metalloid to those atoms.", "Electrons between the atoms, as in an electride, count as an atom's unless the density has a maximum there."], "caution": "The crystal's structure or ground state is in some doubt; see the notes after the results.", "values": {"mean_charges_e": {"La": 1.3, "Rh": -1.35, "Si": -0.85}, "charges_of_unlike_sites_e": {"La1": 1.4, "La2": 1.19, "La3": 1.3, "Si1": -0.24, "Si2": -1.19, "Si3": -1.12}, "mean_basin_volumes_Å3": {"La": 24.3, "Rh": 22.9, "Si": 23.7}}, "structure": {"cell": {"a": 11.452, "b": 4.355, "c": 14.138, "beta": 108.87}, "sites": [["La", "4i", 0.0241, 0, 0.3881], ["La", "4i", 0.1111, 0, 0.9219], ["La", "4i", 0.2429, 0, 0.2276], ["Rh", "4i", 0.2621, 0, 0.6145], ["Si", "4i", 0.3168, 0, 0.459], ["Si", "4i", 0.4081, 0, 0.9256], ["Si", "4i", 0.4547, 0, 0.7666]], "relaxed_in": "r²SCAN", "starting_structure": "a calculated one from the Alexandria database"}, "ground_state": {"method": "r²SCAN", "program": "our DFT code", "energy_above_hull_meV_per_atom": 55, "magnetic_order": "antiferromagnetic", "kind_of_order_is_decided_in_this_method": false}, "notes_on_the_results": {"notes": ["The remaining notes are on the crystal's structure and ground state.", "Another structure of this formula, one built by analogy in space group C2/m too but with its atoms arranged differently, lies 8 meV per atom below the crystal.", "The magnetic order is undecided, since the lowest states are too close to rank with confidence. DFT often gives a metal weak moments that the real one lacks, so this one's may not be real."]}, "run_times": {"this_property": ["Our DFT code, r²SCAN single point with Bader charges, 2 runs (28 atoms, 144 k-points, spin-polarised): 2.4 to 8.8 min each on 16 vCPUs (Intel Xeon)."]}}